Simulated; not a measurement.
{"formula": "CrFe2Ru", "space_group": "P4/mmm", "property": "magnetic moments under pressure", "method": {"name": "r²SCAN, from cells of slightly less and more volume with the shape and atoms relaxed, at 0 K", "program": "dft", "known_error": "In our tests of r²SCAN on three strongly magnetic metals, the net moment's fall with pressure was within 12% of the measured one in two of them, but three times too small in YFe₂, and in 29 crystals whose d ln m/d ln V was 1 or more, another meta-GGA found no magnetic order in half, and typically differed by a factor of two in the rest."}, "notes": ["The remaining notes are on the crystal's structure and ground state.", "r²SCAN puts the magnetic metals Cr, Fe and Co too low in energy beside many of their compounds, so one that has been made can seem unstable, most of all where that element is among its competing phases.", "r²SCAN can give a metal moments that are too large, or that the real one lacks, and can choose the wrong order."], "caution": "The crystal's structure or ground state is in some doubt; see the notes after the results.", "values": {"log_moment_slope_with_log_volume": 1.28, "hydrostatic_bulk_modulus_GPa": 148}, "structure": {"cell": {"a": 3.726, "c": 3.684}, "sites": [["Cr", "1a", 0, 0, 0], ["Fe", "2e", 0, 0.5, 0.5], ["Ru", "1c", 0.5, 0.5, 0]], "relaxed_in": "r²SCAN", "starting_structure": "a calculated one from the Alexandria database"}, "ground_state": {"method": "r²SCAN", "program": "dft", "energy_above_hull_meV_per_atom": 99, "magnetic_order": "ferrimagnetic"}, "notes_on_the_results": {"notes": ["With 2% less and more volume (steps of 0.02 in ln V), and the shape and atoms relaxed, in the same magnetic order, the pressure changes by +3.26 and −2.67 GPa, which is a bulk modulus of 148 GPa. Each 1% of volume changes a by 0.55% and c by −0.10%.", "The integral of the spin density's size, which is 2.48 μB per atom, changes by −2.56% when squeezed and by +2.56% when stretched, so d ln m/d ln V is 1.28. The net moment changes by −0.037 and +0.053 μB per formula unit.", "The remaining notes are on the crystal's structure and ground state.", "The ground state leaves out spin–orbit coupling, which is strong on Ru, and can change or remove the moments, and with them the order and any gap."]}, "run_times": {"this_property": ["r²SCAN relaxation in a fixed cell, 7 runs (4 atoms, 3,888 k-points, spin-polarised, 1 step): 10 to 16 s each on 16 vCPUs (Intel Xeon), summing to 89 s."]}}